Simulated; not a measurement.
{"formula": "CsAg5Te3", "space_group": "P4_2/mnm", "property": "the gap and the moments in HISS, a hybrid with two range separations", "method": {"name": "a middle-range hybrid, starting from the crystal as relaxed in r²SCAN+rVV10", "program": "dft", "run_in": "HISS", "in_general": "HISS has exact exchange only at middle range (Lucero et al., 2012). Spin–orbit coupling and zero-point motion are left out. Allowing for those, in our tests it usually beat HSE06 in main-group semiconductors above 1.5 eV (tetrahedral ones mostly within 0.3), copper and silver halides, and wide-gap ionic crystals, though there it stays too narrow. Narrower gaps were too wide, and transition-metal oxides' by up to 3 eV. The DFT code gives the levels and the moments, and our own scripts find the band edges among them.", "caveats": ["Spin–orbit coupling, which is left out, may narrow this gap. In our tests on 257 tellurides, pooled over methods from PBE and r²SCAN to hybrids and G₀W₀, it took 0.2 eV off the gap in the median, and up to 0.6.", "The authors of HISS fitted its three parameters partly to the band gaps of a small set of solids, and this crystal may have been among them."]}, "notes": ["The DFT code calculated the crystal as relaxed in r²SCAN+rVV10, with no atom moved, in HISS, which has exact exchange only at middle range, on PBE: at most 36%, where two electrons are 0.8 Å apart, and none where they meet or are far apart."], "structure": {"cell": {"a": 14.619, "c": 4.547}, "sites": [["Cs", "4f", 0.1114, 0.1114, 0], ["Ag", "4g", 0.1802, 0.8198, 0], ["Ag", "8i", 0.0143, 0.3977, 0], ["Ag", "8i", 0.211, 0.415, 0], ["Te", "4f", 0.3998, 0.3998, 0], ["Te", "8i", 0.1765, 0.6146, 0]], "relaxed_in": "r²SCAN+rVV10", "starting_structure": "a measured one from the Crystallography Open Database"}, "values": {"band_gap_by_HISS_in_eV": 0.7, "excess_of_the_least_direct_gap_over_the_band_gap_by_HISS_in_eV": 0}, "notes_on_the_results": {"notes": ["Band gap (HISS): 0.70 eV, direct, at Γ. Spin–orbit coupling, which is left out, may narrow this gap. In our tests on 257 tellurides, pooled over methods from PBE and r²SCAN to hybrids and G₀W₀, it took 0.2 eV off the gap in the median, and up to 0.6. r²SCAN+rVV10's own gap is 0.17 eV, and direct."]}, "run_times": {"this_calculation": ["HISS single point with band energies, 2 runs (36 atoms, 6 k-points): 6.0 min (bands at 3 k-points) and 10 min (bands at 2 k-points) on 32 vCPUs (AMD EPYC).", "HISS single point (36 atoms, 6 k-points): 2.7 min on 32 vCPUs (AMD EPYC).", "Together these used 10 vCPU-hours."]}}